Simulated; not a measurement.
{"formula": "Ti4CrIr3", "space_group": "P4/mmm", "property": "electric field gradients and quadrupole couplings", "method": {"name": "r²SCAN", "program": "dft", "known_error": "These runs use the DFT code's usual PAW data, as the ground state did."}, "notes": ["The gradients are for atoms at rest. Vzz is the tensor's principal value of largest size. A coupling is the size of eQVzz/h, for the isotope's tabulated quadrupole moment Q (Stone, IAEA, INDC(NDS)-0833, 2021). A site's number counts its element's sites in the structure's order.", "Spin–orbit coupling is left out, which can move the gradients at and beside Ir. In our tests it moved some heavy elements' by next to nothing, and Bi's in Bi₂Se₃ by over half.", "The gradients are those of the magnetic state, whose order, uneven filling of the orbitals or slight distortion can give a site a gradient or an asymmetry that the structure's symmetry forbids. Where it makes a site's atoms differ, the largest is given. An NQR line leaves out the hyperfine field of that order, which would split it.", "The remaining notes are on the crystal's structure and ground state.", "r²SCAN puts the magnetic metals Cr, Fe and Co too low in energy beside many of their compounds, so one that has been made can seem unstable, most of all where that element is among its competing phases.", "r²SCAN can give a metal moments that are too large, or that the real one lacks, and can choose the wrong order."], "caution": "Some of these results are doubtful; see the notes after them.", "structure": {"cell": {"a": 3.094, "c": 12.198}, "sites": [["Ti", "2g", 0, 0, 0.1168], ["Ti", "2g", 0, 0, 0.3728], ["Cr", "1c", 0.5, 0.5, 0], ["Ir", "1d", 0.5, 0.5, 0.5], ["Ir", "2h", 0.5, 0.5, 0.2507]], "relaxed_in": "r²SCAN", "starting_structure": "a calculated one from the Alexandria database"}, "values": {"sites": {"Ti1": {"Vzz_1e21_V_per_m2": -0.28, "asymmetry": 0.0, "isotope": "49Ti", "quadrupole_coupling_size_MHz": 1.65, "highest_NQR_line_MHz": 0.354}, "Ti2": {"Vzz_1e21_V_per_m2": 1.02, "asymmetry": 0.0, "isotope": "49Ti", "quadrupole_coupling_size_MHz": 6.12, "highest_NQR_line_MHz": 1.31}, "Cr": {"Vzz_1e21_V_per_m2": 4.48, "asymmetry": 0.0, "isotope": "53Cr", "quadrupole_coupling_size_MHz": 16.2, "highest_NQR_line_MHz": 8.12}, "Ir1": {"Vzz_1e21_V_per_m2": -8.2, "asymmetry": 0.0, "Vzz_axis": "along c", "isotope": "191Ir", "quadrupole_coupling_size_MHz": 162, "highest_NQR_line_MHz": 80.9}, "Ir2": {"Vzz_1e21_V_per_m2": -12.1, "asymmetry": 0.0, "Vzz_axis": "along c", "isotope": "191Ir", "quadrupole_coupling_size_MHz": 239, "highest_NQR_line_MHz": 120}}}, "ground_state": {"method": "r²SCAN", "program": "dft", "energy_above_hull_meV_per_atom": 76, "magnetic_order": "ferrimagnetic", "kind_of_order_is_decided_in_this_method": false}, "notes_on_the_results": {"notes": ["By Löwdin's projections in the DFT code, Ir1's d orbitals hold 8.01 electrons, and dxy + dx²−y² − (dxz + dyz)/2 − dz² is +0.05, with z along the axis of Vzz; Ir2's d orbitals hold 8.01 electrons, and dxy + dx²−y² − (dxz + dyz)/2 − dz² is +0.03, with z along the axis of Vzz. These counts move charge from anions to cations, so they compare only between sites with like neighbours, and to about 0.03 electron. A positive imbalance makes Vzz more positive, but uneven p orbitals, which aren't counted, often outweigh it.", "The gradient at Ir1 and Ir2 is less sure than the known error says.", "At Ti1, Ti2 and Cr, a coarser mesh of k-points may change the gradient by up to a quarter, or by 0.04 × 10²¹ V/m² where it is small.", "The remaining notes are on the crystal's structure and ground state.", "The magnetic order is undecided, since the lowest states are too close to rank with confidence."]}, "run_times": {"this_property": ["r²SCAN single point with electric field gradients (8 atoms, 3,380 k-points, spin-polarised): 48 s on 16 vCPUs (Intel Xeon).", "r²SCAN single point with electric field gradients on a coarser k-mesh as a check (8 atoms, 1,734 k-points, spin-polarised): 4.4 min on 4 vCPUs (Intel Xeon).", "r²SCAN single point (8 atoms, 726 k-points, spin-polarised): 87 s on 4 vCPUs (AMD EPYC).", "Together these used 36 vCPU-minutes."]}}